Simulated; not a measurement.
{"formula": "CoPa2S6", "space_group": "P2_1/c", "property": "orbital make-up of the electronic states", "method": {"name": "r²SCAN, with Löwdin's projections of the states", "program": "our DFT code", "known_error": "In our tests on 61 crystals, our DFT code and VASP agreed within 0.05 eV on a centre and 1 point on a share nine times in ten, but another choice of orbitals often changes a share by 10 to 60% of itself, and typically moves a centre by 0.1 eV, or by 0.3 for an early metal's d and 0.7 for a metal's p."}, "notes": ["Our DFT code projects the states on free atoms' orbitals, made orthogonal by Löwdin's method, and our own script averages over energy, so counts and shares are approximate.", "A shell's centre is the mean energy of the middle 80% of its filled states, over all its element's atoms, and its marks are the means around their 10% and 90% points. Its count includes its share of the bonds, so a formally empty shell has one too.", "Energies are from the valence-band top, and states are counted down to −12 eV, or −17 for Pa 6d and S 3p. A shell may have gaps between its marks, so its centre is a mean and needn't be a level. Weight in a distant band can pull a mark far out, and the centre too.", "In reality the 5f states of Pa are much changed by spin–orbit coupling and by correlation, which are left out, so their figures are only a rough guide.", "The shares of the highest filled and the lowest empty state are means over any states that are degenerate with them. Those within 0.3 eV can differ, since a flatter band nearby can outweigh that state.", "The rest of the states lies in shells that aren't named, such as most elements' outer s, or in no orbital, as between the atoms. Most metals' empty p shells aren't projected on, so their neighbours' counts and shares take in part of that weight.", "The d shell of Pa is wide enough to take in part of the neighbours' states, so its weight in the filled states can be too high.", "The remaining notes are on the crystal's structure and ground state.", "Few compounds of Pa have been made, so a missing competing phase is likelier than usual.", "r²SCAN can choose the wrong magnetic order, or give one to a crystal that really has none."], "caution": "The crystal's structure or ground state is in some doubt; see the notes after the results.", "structure": {"cell": {"a": 5.93, "b": 7.01, "c": 10.291, "beta": 124.49}, "sites": [["Co", "2a", 0, 0, 0], ["Pa", "4e", 0.191, 0.1288, 0.7456], ["S", "4e", 0.0961, 0.18, 0.4403], ["S", "4e", 0.2768, 0.6625, 0.4475], ["S", "4e", 0.3803, 0.029, 0.2485]], "relaxed_in": "r²SCAN", "starting_structure": "a calculated one from the Alexandria database"}, "values": {"filled_shells": {"Co 3d": {"electrons_per_atom": 7.7, "centre_eV": -1.78, "lower_mark_eV": -4.1, "upper_mark_eV": -0.5}, "Pa 6d": {"electrons_per_atom": 2.7, "centre_eV": null, "lower_mark_eV": null, "upper_mark_eV": -2.0}, "Pa 5f": {"electrons_per_atom": 1.7, "centre_eV": -2.08, "lower_mark_eV": -4.1, "upper_mark_eV": -0.5}, "S 3p": {"electrons_per_atom": 4.3, "centre_eV": -3.28, "lower_mark_eV": -5.3, "upper_mark_eV": -1.2}}, "shares_within_0.3_eV_of_the_valence_band_top_percent": {"S 3p": 38, "Co 3d": 32, "Pa 5f": 21, "Pa 6d": 5, "the rest": 3}, "shares_within_0.3_eV_of_the_conduction_band_bottom_percent": {"Pa 5f": 79, "Co 3d": 8, "S 3p": 7, "Pa 6d": 5, "the rest": 2}, "shares_of_the_highest_filled_state_percent": {"S 3p": 65, "Co 3d": 19, "Pa 5f": 10, "Pa 6d": 2, "the rest": 3}, "shares_of_the_lowest_empty_state_percent": {"Pa 5f": 53, "Co 3d": 23, "S 3p": 15, "Pa 6d": 7, "the rest": 2}, "other_spins_edge_below_the_valence_band_top_eV": 0.05, "other_spins_edge_above_the_conduction_band_bottom_eV": 0.2, "top_and_bottom_have_opposite_spins": false}, "ground_state": {"method": "r²SCAN", "program": "our DFT code", "energy_above_hull_meV_per_atom": 0, "magnetic_order": "ferromagnetic"}, "notes_on_the_results": {"notes": ["Part of Pa 6d lies far down, among the s bands, which pull its lower mark down to −13.0 eV, and can pull its centre too, which comes out at −5.67 eV, so neither is given as a value.", "The remaining notes are on the crystal's structure and ground state.", "Without a U, the gap in r²SCAN of a compound with moments on an open d shell can be several times too narrow."]}, "run_times": {"this_property": ["Our DFT code, r²SCAN single point with density of states (18 atoms, 80 k-points, 560-point k-mesh for the density of states, spin-polarised): 2.3 min on 16 vCPUs (Intel Xeon)."]}}